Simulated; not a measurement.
{"formula": "BaLa3Ti4O12", "space_group": "P1", "property": "lattice thermal conductivity", "of": {"temperature_K": 300}, "method": {"name": "the phonons' Boltzmann equation with three-phonon, four-phonon and isotope scattering but none by spins, and wave-like tunnelling between branches, on forces from r²SCAN+U", "program": "The DFT code, phono3py 4.13 and FourPhonon 1.3, with our own scripts for the force constants", "known_error": "Our test against measurement left out runs that failed such a check."}, "notes": ["The crystal is taken as perfectly ordered, and any mixing of its elements on one kind of site, as in a solid solution, would usually lower the conductivity, and greatly if their masses differ widely.", "The forces are those of the ferrimagnetic state that was calculated, at 0 K. Heat that the spins carry is left out, and so is their scattering of phonons. That scattering would lower the lattice's part, above all where the spins are disordered. In our test at 300 K, MnF₂, MnO and MnTe, and NiO and Fe₂O₃ with a U, came out at 0.7 to 1.4 times their measured conductivities, but Cr₂O₃ at 3.4 times.", "An element's sites are numbered in the order in which the structure lists them.", "Wavevectors q are in the reciprocal axes of the conventional cell.", "The remaining notes are on the crystal's structure and ground state.", "r²SCAN+U can choose the wrong magnetic order, or give one to a crystal that really has none.", "A U can give moments to a compound with one d electron that really has none, as it does the metal SrVO₃, and VO₂, whose ions really pair.", "With a U, an order of the d orbitals can distort a crystal far more than it really does."], "caution": "Some of these results are doubtful; see the notes after them.", "structure": {"cell": {"a": 5.631, "b": 5.663, "c": 7.947, "alpha": 90.21, "beta": 90.17, "gamma": 90.01}, "sites": [["Ba", "1a", 0, 0, 0], ["La", "1a", 0.0532, 0.9889, 0.5001], ["La", "1a", 0.4873, 0.4896, 0.9993], ["La", "1a", 0.5456, 0.4957, 0.4988], ["Ti", "1a", 0.0174, 0.4935, 0.748], ["Ti", "1a", 0.0175, 0.4938, 0.2512], ["Ti", "1a", 0.521, 0.997, 0.2508], ["Ti", "1a", 0.5215, 0.9967, 0.7476], ["O", "1a", 0.0415, 0.5382, 0.0091], ["O", "1a", 0.2394, 0.2303, 0.7644], ["O", "1a", 0.2461, 0.2374, 0.2331], ["O", "1a", 0.2882, 0.7162, 0.2982], ["O", "1a", 0.3056, 0.7227, 0.7077], ["O", "1a", 0.51, 0.9192, 0.0074], ["O", "1a", 0.5246, 0.065, 0.4943], ["O", "1a", 0.7186, 0.2856, 0.7826], ["O", "1a", 0.7327, 0.293, 0.2146], ["O", "1a", 0.8027, 0.7637, 0.2943], ["O", "1a", 0.8066, 0.7702, 0.7082], ["O", "1a", 0.9931, 0.4164, 0.4931]], "relaxed_in": "r²SCAN+U (U = 1.4 eV on Ti)", "starting_structure": "a guess, made by putting other elements into another crystal's structure, and relaxing or resizing it with learned potentials"}, "values": {"conductivity_W_per_m_K": null}, "ground_state": {"method": "r²SCAN+U", "program": "dft", "energy_above_hull_meV_per_atom": 7, "magnetic_order": "ferrimagnetic", "kind_of_order_is_decided_in_this_method": false}, "notes_on_the_results": {"notes": ["Those differ slightly, which adds to the error of any difference between the runs, and can by itself fail a check.", "The conductivity isn't settled, since the fitted force constants miss the cubic forces by 34.5%, where the limit is 25%. That is a failure of the fit, which in a magnet or a metal can come of the electrons changing their state as the atoms move.", "The solution itself came to 3.31 W/(m K), as a mean over directions. That and the figures below may be far off, and count as no values. The force constants were fitted to the forces in 288 randomly displaced supercells, with Born charges found by perturbation theory with PBEsol+U, on the crystal as relaxed in that, with a U of 4 eV on Ti.", "By direction, the solution came to 3.13 W/(m K) along a, 3.55 along b and 3.25 along c.", "The heat capacity is 2.66 MJ/(m³ K). In displacements as large as classical thermal motion's, the cubic forces are 15% of the harmonic ones. The strongest bonds set that figure, which says little of a loosely held atom. Over all the modes, most of which carry little heat, the phonons' widths are on average 2.8% of their frequencies. Four-phonon collisions make 7% of the scattering of those that carry the heat.", "Half of the heat is carried by phonons below 54 cm⁻¹, and nine tenths below 248, in a spectrum that reaches 669. Half is carried by free paths of over 45 nm, in modes that hold 0.28% of the heat capacity. Half is carried by phonons that are faster than 3.0 km/s, and half by those that live longer than 13 ps. These medians follow whichever modes still carry the heat, so more scattering can raise them.", "By frequency, in steps of 50 cm⁻¹ from zero, the shares of the heat are 46, 33, 3, 3, 4, 3 and 3%, with 5% above 350. By branch, counted from the lowest at each wavevector, the first 6 carry 22, 30, 22, 3, 1 and 1%, and the other 54 together 20%.", "These are the 8 modes with the largest shares of the heat on this mesh of 405 wavevectors, each with its number of equivalent wavevectors, its frequency, speed and lifetime, and their joint share: branch 3 at q = (0, 1/9, 0), ×2, 43 cm⁻¹, 6.3 km/s, 30 ps, 5.8%; branch 3 at q = (1/9, 0, 0), ×2, 39 cm⁻¹, 5.5 km/s, 26 ps, 3.8%; branch 2 at q = (0, 0, 1/5), ×2, 32 cm⁻¹, 3.6 km/s, 43 ps, 3.7%; branch 3 at q = (0, 0, 1/5), ×2, 54 cm⁻¹, 5.8 km/s, 15 ps, 3.5%; branch 2 at q = (0, 1/9, 0), ×2, 24 cm⁻¹, 3.6 km/s, 52 ps, 3.3%; branch 3 at q = (1/9, −1/9, 0), ×2, 60 cm⁻¹, 5.9 km/s, 16 ps, 2.4%; branch 3 at q = (0, 1/9, −1/5), ×2, 68 cm⁻¹, 5.6 km/s, 13 ps, 2.1%; branch 1 at q = (0, 0, 1/5), ×2, 28 cm⁻¹, 3.2 km/s, 30 ps, 2.1%. The modes nearest Γ also stand for the longer waves that the mesh misses, so their shares, and those of the lowest frequencies, depend on the mesh.", "It would be 6% higher without four-phonon scattering, the same with one isotope of each element, and 1% lower by relaxation times, which treat every collision as resisting the flow. Tunnelling between modes gives 19% of it, or 0.62 W/(m K), which is left out of the shares of the heat above. Our own correction for the longest sound waves, which phono3py's mesh samples poorly, gives 16% of the conductivity. In grains of 100 nm, whose walls scatter every phonon, it is 2.38 W/(m K), or 72% as much. That includes 0.62 W/(m K) of tunnelling, which was calculated again with the walls' scattering added to the modes' widths. Of the heat in those grains, tunnelling aside, half is carried below 63 cm⁻¹ and nine tenths below 313, and the lowest three branches carry 62%. With tunnelling, the conductivity within such a grain is 2.34 W/(m K) along a, 2.45 along b and 2.34 along c. Tunnelling isn't calculated again for the mean values without four-phonon scattering and with one isotope of each element, but is held at 0.62 W/(m K).", "By the fitted force constants, the lowest optical mode at Γ is 72 cm⁻¹, moving the atoms mostly along a, with 74% of its kinetic energy on La (39% on La1 and 23% on La2), 14% on Ba and 12% on O; and the lowest mode of the waves that double the cell, at q = (0, 0, 1/2), is 55 cm⁻¹, moving the atoms mostly along a, with 70% of its kinetic energy on La (35% on La1 and 26% on La3) and 12% on O. A mode can be low because its atoms are heavy, so these shares needn't show which atom is held most loosely.", "A separate calculation of its harmonic spectrum, by frozen waves, found no imaginary mode at its own wavevectors.", "The remaining notes are on the crystal's structure and ground state.", "The crystal's relaxation began in space group Pm with 20 atoms in the primitive cell, and didn't keep that symmetry.", "Against the structure on which the magnetic orders were first compared, the lowest one's relaxation shifts atoms by up to 0.08 Å."]}, "run_times": {"this_property": ["Drawing of randomly displaced supercells: 10 s on 4 vCPUs (Intel Xeon).", "r²SCAN+U single point, 297 runs (spin-polarised): from 16 s (60 atoms, 6 k-points) to 12 min (100 atoms, 6 k-points) on 16 vCPUs, summing to 8.5 h.", "r²SCAN+U single point, 3 runs (spin-polarised): from 4.7 min (100 atoms, 4 k-points) to 22 min (60 atoms, 2×2×2 k-mesh) on 16 vCPUs (Intel Xeon), summing to 41 min.", "PBEsol+U single point, 4 runs (20 atoms, spin-polarised): from 27 s to 41 s (both of those: 36 k-points) on 4 vCPUs (Intel Xeon), summing to 2.4 min.", "PBEsol+U single point (20 atoms, 150 k-points, spin-polarised): 43 s on 16 vCPUs (Intel Xeon).", "PBEsol+U search for the lowest filling of the orbitals, 2 runs (20 atoms, 12 k-points, spin-polarised, light settings): 49 s to 1.9 min each on 4 vCPUs (Intel Xeon).", "PBEsol+U relaxation (20 atoms, 36 k-points, spin-polarised, 8 steps): 52 s on 16 vCPUs (Intel Xeon).", "PBEsol+U single point with band energies, 2 runs (20 atoms, 150 k-points, spin-polarised): 48 s (bands at 101 k-points) and 2.5 min (bands at 147 k-points) on 16 vCPUs.", "PBEsol+U DFPT permittivity and Born charges with their ground state (20 atoms, 64 k-points, further k-points of its own for the field's response, spin-polarised): 6.0 min on 16 vCPUs (Intel Xeon).", "phono3py and FourPhonon, phonon Boltzmann transport with three-phonon scattering and randomly sampled four-phonon processes, after a fit of force constants to given forces (20 atoms, 405 three-phonon q-points): 53 min on 16 vCPUs (Intel Xeon).", "Together these used 164 vCPU-hours."]}}